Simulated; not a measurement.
{"formula": "LaMg2AuSn", "space_group": "I4mm", "property": "phonon-limited electrical resistivity", "method": {"name": "Harmonic phonons and their coupling to the electrons by linear response in r²SCAN, without spin–orbit coupling, and then the Boltzmann equation, whose result our own script scales to the converged plasma energy", "program": "dft", "known_error": "In our tests it gave 0.35 to 1.6 times the measured resistivities of 37 compounds, and typically 0.85 times."}, "notes": ["The mesh of phonons stands for a supercell 11 Å wide. The electrons' smearing of 0.4 eV, with which the phonons were calculated, can hide a weak charge-density wave. For the sums over the Fermi surface, the phonons and their coupling were interpolated onto a much denser mesh.", "The resistivity that is given without an axis is the inverse of the conductivity's mean over directions, the mean free path is a mean too, and the plasma energy a root mean square.", "Spin–orbit coupling is left out, which may matter with Au.", "In our tests on 20 superconductors, λ in r²SCAN was typically 1.5 times the value inferred from experiment."], "caution": "Some of these results are doubtful; see the notes after them.", "values": {"resistivity_300K_microohm_cm": 29, "resistivity_by_axis_300K_microohm_cm": {"a": 24, "c": 59}, "resistivity_rise_300K_percent_per_K": 0.35, "resistivity_77K_microohm_cm": 5.9, "resistivity_of_8nm_wire_along_best_of_three_axes_300K_microohm_cm": 36, "current_weighted_mean_free_path_300K_nm": 8.3, "drude_lifetime_300K_fs": 14, "electronic_thermal_conductivity_by_wiedemann_franz_300K_W_per_m_K": 25, "plasma_energy_eV": 3.5, "plasma_energy_by_axis_eV": {"a": 3.8, "c": 2.7}, "root_mean_square_fermi_speed_1e6_m_per_s": 0.53, "states_of_both_spins_at_fermi_level_per_eV_per_atom": 0.41, "electron_phonon_coupling_lambda": 0.35, "transport_electron_phonon_coupling": 0.32, "phonon_energy_below_which_half_of_the_transport_coupling_lies_meV": 8.7, "phonon_energy_below_which_half_of_the_resistivity_at_77K_lies_meV": 7.9}, "structure": {"cell": {"a": 4.488, "c": 12.33}, "sites": [["La", "2a", 0, 0, 0], ["Mg", "4b", 0, 0.5, 0.2502], ["Au", "2a", 0, 0, 0.373], ["Sn", "2a", 0, 0, 0.5947]], "relaxed_in": "r²SCAN", "starting_structure": "a calculated one from the Open Quantum Materials Database"}, "ground_state": {"method": "r²SCAN", "program": "dft", "energy_above_hull_meV_per_atom": 0, "magnetic_order": "none"}, "notes_on_the_results": {"notes": ["The density of states is averaged over much less than 0.1 eV, and a mean over that range differs from it.", "In μΩ cm, the resistivity is 1207 times the transport coupling, λ_tr, over the square of the plasma energy in eV, times 0.98 for how fully 300 K excites the phonons, and times 0.94 for the rest: the current favours the states that scatter least, and the bands change within kT of the Fermi level. The rise with temperature and the value at 77 K are by Ziman's formula, which at 77 K lay 10 to 80% above the full Boltzmann equation in our tests.", "The wire is a square one along a, the best of three directions at right angles, whose walls scatter every electron diffusely. Wires in other directions may differ: in our two tests on cubic metals, they gave up to 7% more in NiAl, and about twice as much in ReO₃.", "The mean free path isn't scaled to the converged plasma energy, and its convergence with the mesh for the Fermi surface wasn't checked. With an eighth of the points on the mesh for the Fermi surface, the resistivity comes out within 1%, and the wire's differs by under 1%. The full mesh's density of states is within 3% of the converged one. The phonons' own mesh wasn't refined. The phonons were calculated directly at none of the wavevectors that would double the primitive cell, so an instability there could be missed."]}, "run_times": {"this_property": ["r²SCAN single point, 2 runs (5 atoms): 10 s (75 k-points) and 30 s (800 k-points) on 4 vCPUs (Intel Xeon).", "r²SCAN relaxation (5 atoms, 288 k-points, 2 steps): 18 s on 4 vCPUs (Intel Xeon).", "r²SCAN DFPT electron–phonon coupling with its ground state, Boltzmann resistivity and Eliashberg equations (5 atoms, 243 k-points, 9-point q-mesh, 4,608-point fine k- and q-mesh): 30 min on 16 vCPUs (Intel Xeon).", "Together these used 8.2 vCPU-hours."]}}